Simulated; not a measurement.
{"material": "amorphous Bi₅₆Ta₄₄ oxide", "family": "optical oxide films and glasses", "design": {"base": "Bi", "second": "Ta", "second_percent": 44, "third": null, "third_percent": 0, "fourth": null, "fourth_percent": 0}, "nominal_atomic_percent": {"Bi": 19.05, "O": 65.99, "Ta": 14.97}, "method": "The learned potential PET-MAD-S 1.6 cooled 6 melts of about 100 atoms (starting temperature 4200 to 4500 K) at 91 to 99 K/ps, with its pressure corrected to DFT's, to 45% of their starting temperature, and then to 300 K in a few ps. r²SCAN+rVV10 then relaxed each glass's atoms and volume at 0 K. Springs kept the hot anions from pairing. So fast a quench leaves more disorder than a real glass has, and the composition may really crystallise or unmix. VASP then calculated the cells in r²SCAN+rVV10 at one k-point, without spin. A cell counts as relaxed if no force is over 0.15 eV/Å. A learned potential proposes how the ions follow a strain or a field, and directions in which it slides are pinned. That can leave one cell's modulus a fifth too high. The moduli are Voigt's averages, an upper bound. Neighbours are counted within 1.32 times the cation's usual distance to its three nearest anions, and their means are over the cations. The mean bond length averages each kind of bond's median. The formation energy is from the elements' crystals and molecules, whose runs had their own cutoff and k-meshes, with no correction. The electrons' responses are plain r²SCAN's. The spectrum is of independent electrons on a finer mesh, with the empty bands raised by HSE06's shift. Tauc's line is fitted where α is 30,000 to 200,000 per cm, and no gap is given where it ends well below the cells' lowest transitions. The index is at 633 nm, from ε∞ in a finite field, with that spectrum's dispersion.", "check_against_measurements": {"summary": "Against measurements on dense films and bulk glasses of oxides and oxynitrides, this method's mean error, and its root-mean-square error in a change, were: density 1% low and 5% (45 cases); Young's modulus 18% low and 21% (29 cases); index 1% high and 3% (34 cases); dielectric constant κ 3% low and 37% (76 cases); Tauc gap 13% low and 23% (31 cases, and 1 with no value). Over amorphous materials of all sorts, they were 1% high and 2% for 50 bond lengths, and 1% high and 13% for 53 coordination numbers. No formation energy or thermal conductivity was compared.", "properties": {"density": {"bar": "met", "least_change_taken_as_resolved": "12%"}, "Young's modulus": {"bar": "missed, with an error in a change of 21% (23% among films), against a bar of 11% and 64% for predicting no change", "least_change_taken_as_resolved": "26%"}, "refractive index": {"bar": "missed, with an error in a change of 4.1% among films, against a bar of 3.5% and 19% for predicting no change", "least_change_taken_as_resolved": "7%"}, "dielectric constant κ": {"bar": "missed, with an error in a change of 37% (45% among films), against a bar of 15% and 90% for predicting no change", "least_change_taken_as_resolved": "57%"}, "Tauc gap": {"bar": "missed, with an error in a change of 23%, against a bar of 9% and 39% for predicting no change", "least_change_taken_as_resolved": "26%"}, "mean bond length": {"bar": "missed, with an error in a change of 2.7% among films, against a bar of 2% and 22% for predicting no change", "least_change_taken_as_resolved": "4%"}, "mean coordination number": {"bar": "missed, with an error in a change of 13% (15% among films), against a bar of 10% and 69% for predicting no change", "least_change_taken_as_resolved": "17%"}}}, "density_g_per_cm3": {"mean": 8.309, "standard_error": 0.045, "cells": 6}, "youngs_modulus_gpa": {"mean": 69.576, "standard_error": 2.973, "cells": 6}, "mean_coordination": {"mean": 5.672, "standard_error": 0.033, "cells": 6}, "mean_bond_length_angstrom": {"mean": 2.168, "standard_error": 0.006, "cells": 6}, "formation_energy_ev_per_atom": {"mean": -2.251, "standard_error": 0.005, "cells": 6}, "reuss_lower_bound_on_youngs_modulus_gpa": 63.079, "neighbours": {"Bi": {"O": {"number": 5.675, "median_distance_angstrom": 2.326}}, "O": {"Bi": {"number": 1.634, "median_distance_angstrom": 2.326}, "Ta": {"number": 1.288, "median_distance_angstrom": 1.969}}, "Ta": {"O": {"number": 5.667, "median_distance_angstrom": 1.969}}}, "notes_on_the_results": {"remarks": ["Cell 2 gave no response to a field. The electrons didn't reach self-consistency.", "Cell 3 gave no response to a field. Its Born charges missed their sum rule by over 0.1 e an atom, as a stalled run's can, and it is left out.", "Cell 4 gave no response to a field. Its Born charges missed their sum rule by over 0.1 e an atom, as a stalled run's can, and it is left out.", "HSE06's highest filled and lowest empty levels at Γ, which may be a defect's, lie 4.27, 3.96, 3.77, 3.93 eV apart in the cells. It puts the six levels on each side of the gap 0.80 eV further apart, on average, than r²SCAN does."]}, "run_times": ["melt and quench on the learned potential PET-MAD-S 1.6 (with VASP's single points, to correct its pressure), 6 runs (100 atoms): 6,060 to 10,302 s each on 4 vCPUs (AMD EPYC).", "r²SCAN+rVV10 relaxation in VASP, 6 runs (100 atoms): 539 to 1,971 s each on 16 vCPUs (AMD EPYC, Intel Xeon).", "r²SCAN response to a field in VASP, 3 runs (100 atoms): 2,204 to 5,669 s each on 16 vCPUs (AMD EPYC).", "r²SCAN response to a field in VASP (again, by damped steps, as the Born charges had missed their sum rule), 2 runs (100 atoms): 3,600 to 5,499 s each on 16 vCPUs (AMD EPYC).", "r²SCAN+rVV10 force constants in VASP (100 atoms): 982 s on 16 vCPUs (AMD EPYC).", "r²SCAN+rVV10 elastic constants in VASP, 6 runs (100 atoms): 916 to 1,858 s each on 16 vCPUs (AMD EPYC).", "HSE06 levels in VASP, 4 runs (100 atoms): 256 to 411 s each on 16 vCPUs (AMD EPYC, Intel Xeon).", "r²SCAN optical spectrum in VASP, 4 runs (100 atoms): 617 to 999 s each on 16 vCPUs (AMD EPYC, Intel Xeon).", "r²SCAN response to a field in VASP, with no result: 7,235 s on 16 vCPUs (AMD EPYC).", "r²SCAN response to a field in VASP (again, by damped steps, as the Born charges had missed their sum rule), with no result: 3,715 s on 16 vCPUs (AMD EPYC)."]}